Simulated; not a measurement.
{"formula": "BaAgZnIn2", "space_group": "Imm2", "property": "relaxed structure and formation energy", "method": {"name": "r²SCAN", "program": "dft", "known_error": "On alloys and other crystals with few anions or none in our tests, it missed measured formation enthalpies by 0.05 eV per atom and volumes by 1.5% on average. Its competing phases and elements may have used any of our builds. Put on one zero, their energies agreed within 0.13 meV per atom in nine of ten, but about one magnetic run in fifty ended in another state."}, "notes": ["A learned potential took the relaxation's first steps, and DFT finished it. No distortion of lower symmetry was looked for, except any that an order of spins or orbitals brings, so the crystal may be unstable against one.", "The hull is built from a list of measured and predicted phases of these elements, in the same method. Most of those were relaxed by a learned potential and then loosely by DFT, which in a few left the potential's cell as it was.", "In our tests the cohesive energies of 22 transition metals missed by 0.4 eV per atom on average, and a compound carries its elements' errors in proportion.", "The states at the Fermi level are averaged over about 0.1 eV.", "A label such as In1 counts that element's sites, in the structure's order.", "The formation energy is relative to bcc Ba, fcc Ag, hcp Zn and tetragonal In.", "Our list of phases has no other structure of this formula, so none was compared."], "structure": {"cell": {"a": 4.806, "b": 4.823, "c": 11.349}, "sites": [["Ba", "2a", 0, 0, 0], ["Ag", "2b", 0, 0.5, 0.2539], ["Zn", "2a", 0, 0, 0.3747], ["In", "2a", 0, 0, 0.6155], ["In", "2b", 0, 0.5, 0.76]], "relaxed_in": "r²SCAN", "before_relaxation": {"source": "a calculated one from the Alexandria database", "space_group": "Imm2", "cell": {"a": 4.806, "b": 4.844, "c": 11.601}, "sites": [["Ba", "2a", 0, 0, 0], ["Ag", "2b", 0, 0.5, 0.2572], ["Zn", "2a", 0, 0, 0.378], ["In", "2a", 0, 0, 0.6159], ["In", "2b", 0, 0.5, 0.76]]}}, "values": {"formation_energy_eV_per_atom": -0.364, "energy_above_hull_meV_per_atom": 57, "cohesive_energy_eV_per_atom": 2.6, "band_gap_eV": 0.0, "states_at_fermi_level_per_eV_per_atom": 0.62, "unenhanced_sommerfeld_coefficient_mJ_per_K2_per_mol_of_atoms": 1.46, "density_g_per_cm3": 6.82, "volume_Å3_per_atom": 26.3, "magnetic_order": "none", "dimensions_of_bonding": 3, "is_polar": true, "nearest_neighbours_Å": {"Zn–In": 2.73, "Ag–Zn": 2.77, "Ba–In": 3.64}, "neighbours": {"Ba": "8 In (2 at 3.64, 4 at 3.65 and 2 at 3.81 Å), 4 Ag (2 at 3.68 and 2 at 3.76 Å) and 4 Zn at 3.69 Å", "Ag": "2 Zn at 2.77 Å, 6 In (2 at 2.87 and 4 at 3.40 Å) and 4 Ba (2 at 3.68 and 2 at 3.76 Å) [distorted cuboctahedron]", "Zn": "3 In at 2.73 Å, 2 Ag at 2.77 Å and 4 Ba at 3.69 Å", "In1": "1 Zn at 2.73 Å, 2 Ag at 2.87 Å, 2 In at 2.92 Å and 4 Ba at 3.65 Å", "In2": "2 Zn at 2.73 Å, 2 In at 2.92 Å, 4 Ag at 3.40 Å and 4 Ba (2 at 3.64 and 2 at 3.81 Å) [distorted cuboctahedron]"}, "lowest_mixture_of_other_formulas": [{"formula": "BaIn2", "space_group": "Imma", "share_of_atoms": 0.462, "formation_energy_eV_per_atom": -0.655, "structure_is_from": "the Materials Project"}, {"formula": "BaZn13", "space_group": "Fm-3c", "share_of_atoms": 0.215, "formation_energy_eV_per_atom": -0.216, "structure_is_from": "the Materials Project"}, {"formula": "Ag", "share_of_atoms": 0.169}, {"formula": "BaAgIn3", "space_group": "I4mm", "share_of_atoms": 0.154, "formation_energy_eV_per_atom": -0.47, "structure_is_from": "OQMD"}], "energy_above_that_mixture_meV_per_atom": 57}, "notes_on_the_results": {"notes": ["No lower state came from starting with parallel spins."]}, "run_times": {"relaxation_and_ground_state": ["The learned potential PET-MAD, first guess at the structure, which DFT may not use (5 atoms): 15 s on 4 vCPUs (AMD EPYC).", "r²SCAN single point, 5 runs (5 atoms): from 11 s (243 k-points, light settings) to 25 s (600 k-points) on 4 vCPUs (AMD EPYC), summing to 81 s.", "r²SCAN relaxation (5 atoms, 288 k-points, 6 steps): 27 s on 4 vCPUs (Intel Xeon).", "r²SCAN single point with band energies (5 atoms, 320 k-points, bands at 258 k-points): 60 s on 4 vCPUs (Intel Xeon).", "Together these used 12 vCPU-minutes."]}}